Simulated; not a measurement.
{"formula": "Ag2HgSnSe4", "space_group": "Pmn2_1", "property": "Seebeck coefficient against doping and temperature", "of": {"carriers": "holes"}, "method": {"name": "Boltzmann equation at a constant relaxation time, on HSE06's bands with spin–orbit coupling, as our own script fitted them to its levels and r²SCAN's", "program": "The DFT code and BoltzTraP2 26.3.1", "known_error": "In our tests on five undoped semimetals at 300 K, it had the wrong sign in two, and missed the measured coefficients by 8 to 79 μV/K, while it gave another, Fe₂VAl, a false gap of about 1 eV. In later tests with the DFT code on ScAs and WSi₂, whose bands overlap by over 1 eV, it had the right signs, and missed their small coefficients by up to 7 μV/K. In our tests on 16 doped crystals with gaps under 1 eV in r²SCAN, it missed 66 measured coefficients by 20 μV/K in the median, and nine in ten by under 70."}, "notes": ["BoltzTraP2 interpolated the bands from 128 k-points that symmetry leaves distinct, and misses further points near the edges by about 6 meV.", "The undoped values hang on the gap, and the coefficient above all on the assumption that electrons and holes have the same relaxation time. At 300 K they hold only for a perfect crystal, since a real one's defects can outnumber so few carriers.", "Each mass is that of one parabolic band with as many holes and the same conductivity or Seebeck coefficient. Those are of the holes alone, and count the undoped crystal's own among them.", "The values without an axis are for grains of all orientations side by side.", "While one sign of carrier conducts, the coefficient depends on how the relaxation time changes with energy, and not on its length. The second set of values has scattering in proportion to the density of states, which in doped crystals missed measurements by more, nearly always falling short, and sometimes had the wrong sign.", "Doping only moves the Fermi level in the static crystal's bands, which is crude at 10²¹ per cm³. Phonon drag and polarons are left out, and whether the crystal can be so doped or so heated isn't calculated.", "The remaining notes are on the crystal's structure and ground state.", "r²SCAN+rVV10 puts Cu's and Ag's filled d levels too high, so such a compound's gap is typically 0.6 to 1.1 eV too narrow, and can close."], "caution": "Some of these results are doubtful; see the notes after them.", "values": {"net_doping_per_cm3": [1e+18, 1e+19, 1e+20, 1e+21], "seebeck_coefficient_microvolt_per_K": {"300 K": [403, 220, 84, 43], "600 K": [396, 334, 168, 85], "900 K": [-124, 332, 238, 118]}, "seebeck_coefficient_with_scattering_by_density_of_states_microvolt_per_K": {"300 K": [302, 128, 28, 10], "600 K": [-289, 203, 79, 15], "900 K": [-247, -225, 103, 28]}, "seebeck_coefficient_by_axis_microvolt_per_K": {"a": {"300 K": [388, 206, 72, 43], "600 K": [427, 316, 152, 85], "900 K": [-36, 346, 224, 116]}, "b": {"300 K": [451, 261, 100, 36], "600 K": [328, 356, 177, 76], "900 K": [-208, 282, 240, 113]}, "c": {"300 K": [445, 259, 107, 46], "600 K": [359, 376, 204, 89], "900 K": [-172, 335, 272, 125]}}, "conductivity_over_relaxation_time_1e18_per_ohm_m_s": {"300 K": [0.073, 0.65, 4.3, 26], "600 K": [0.054, 0.45, 3.7, 25], "900 K": [0.27, 0.39, 3.2, 23]}, "conductivity_over_relaxation_time_by_axis_1e18_per_ohm_m_s": {"a": {"300 K": [0.16, 1.4, 8.2, 39], "600 K": [0.1, 0.88, 6.7, 39], "900 K": [0.35, 0.68, 5.5, 37]}, "b": {"300 K": [0.026, 0.26, 2.3, 13], "600 K": [0.028, 0.22, 2.0, 13], "900 K": [0.22, 0.22, 1.7, 12]}, "c": {"300 K": [0.029, 0.28, 2.5, 25], "600 K": [0.032, 0.25, 2.4, 23], "900 K": [0.24, 0.28, 2.3, 21]}}, "undoped_seebeck_coefficient_microvolt_per_K": {"300 K": -490, "600 K": -271, "900 K": -195}, "undoped_seebeck_coefficient_with_scattering_by_density_of_states_microvolt_per_K": {"300 K": -695, "600 K": -336, "900 K": -219}, "undoped_seebeck_coefficient_by_axis_microvolt_per_K": {"a": {"300 K": -344, "600 K": -190, "900 K": -135}, "b": {"300 K": -637, "600 K": -340, "900 K": -246}, "c": {"300 K": -635, "600 K": -327, "900 K": -225}}, "undoped_conductivity_over_relaxation_time_1e18_per_ohm_m_s": {"300 K": 0.00033, "600 K": 0.051, "900 K": 0.34}, "undoped_conductivity_over_relaxation_time_by_axis_1e18_per_ohm_m_s": {"a": {"300 K": 0.0005, "600 K": 0.067, "900 K": 0.41}, "b": {"300 K": 0.00024, "600 K": 0.042, "900 K": 0.3}, "c": {"300 K": 0.00026, "600 K": 0.045, "900 K": 0.32}}, "undoped_carriers_of_each_sign_per_cm3": {"300 K": 690000000000000.0, "600 K": 1.4e+17, "900 K": 1.2e+18}, "fermi_level_below_the_valence_band_top_eV": {"300 K": [-0.05, 0.01, 0.11, 0.34], "600 K": [-0.18, -0.06, 0.08, 0.33], "900 K": [-0.3, -0.17, 0.03, 0.3]}, "conductivity_mass_in_electron_masses": {"300 K": [0.39, 0.43, 0.65, 1.1], "600 K": [0.61, 0.63, 0.76, 1.1], "900 K": [0.79, 0.8, 0.88, 1.2]}, "seebeck_mass_in_electron_masses": {"300 K": [0.5, 0.53, 0.63, 1.4], "600 K": [0.66, 0.67, 0.78, 1.5], "900 K": [0.86, 0.87, 0.96, 1.5]}, "highest_power_factor_over_relaxation_time_1e10_W_per_m_K2_s": {"300 K": 4.8, "600 K": 18, "900 K": 33}, "doping_at_that_power_factor_per_cm3": {"300 K": 1e+21, "600 K": 1e+21, "900 K": 1e+21}, "seebeck_coefficient_at_that_power_factor_microvolt_per_K": {"300 K": 43, "600 K": 85, "900 K": 118}, "with_a_coefficient_of_at_least_100_microvolt_per_K": {"highest_power_factor_over_relaxation_time_1e10_W_per_m_K2_s": {"300 K": 3.7, "600 K": 15}, "doping_at_that_power_factor_per_cm3": {"300 K": 3e+19, "600 K": 6e+20}, "seebeck_coefficient_at_that_power_factor_microvolt_per_K": {"300 K": 145, "600 K": 101}}, "gap_of_these_bands_eV": 0.41}, "structure": {"cell": {"a": 8.386, "b": 7.45, "c": 7.073}, "sites": [["Ag", "4b", 0.2438, 0.1794, 0], ["Hg", "2a", 0, 0.3518, 0.4695], ["Sn", "2a", 0, 0.6678, 0.9791], ["Se", "2a", 0, 0.3489, 0.8529], ["Se", "2a", 0, 0.6828, 0.3408], ["Se", "4b", 0.2554, 0.1562, 0.3665]], "relaxed_in": "r²SCAN+rVV10", "starting_structure": "a measured one from the Crystallography Open Database"}, "ground_state": {"method": "r²SCAN+rVV10", "program": "dft", "energy_above_hull_meV_per_atom": 14, "magnetic_order": "none"}, "notes_on_the_results": {"notes": ["The bands are r²SCAN's, corrected by a fit to HSE06's own levels at 47 k-points. Near the edges the fit misses a point that is left out of it by about 14 meV, on average.", "The bands have a gap of 0.41 eV, against a gap of 0.01 eV in r²SCAN with spin–orbit coupling. HSE06 was made self-consistent on a thin k-mesh, which can widen a narrow gap by about 0.05 eV.", "Within 0.3 eV of their top, the valence bands have maxima at Γ (one valley). Near the valence band's top the fit misses one of HSE06's own levels by 48 meV, so a valley there may be only the fit's, and the holes' masses and coefficients may be well off.", "If the real crystal has a gap, even HSE06 may leave it too narrow or closed, since the structure was relaxed without one, which can move the bonds that set it.", "The undoped crystal's own electrons and holes change the coefficient by 10 μV/K or more up to 10¹⁸ per cm³ at 600 K and up to 10¹⁹ at 900 K, and the second set's often at heavier doping and lower temperature too. Those values, of which some even have their sign reversed, hang on the gap, and on giving electrons and holes the same relaxation time.", "The highest power factor is sought among the dopings of 10¹⁷ to 10²¹ per cm³ that give the coefficient the carriers' own sign, and leave the Fermi level within 0.5 eV of the gap. At 300, 600 and 900 K it is still rising at one of those limits. At 300 and 600 K its coefficient is under 100 μV/K in size, so the carriers' own conduction of heat would leave a poor thermoelectric."]}, "run_times": {"this_property": ["r²SCAN single point, 2 runs (16 atoms): 23 s (24 k-points) and 72 s (200 k-points) on 4 vCPUs (Intel Xeon).", "r²SCAN single point with band energies (16 atoms, 120 k-points, bands at 127 k-points): 4 s on one H100 GPU.", "r²SCAN single point with band energies, 2 runs (16 atoms, 120 k-points): 14 s (bands at 20 k-points) and 31 s (bands at 18 k-points) on 16 vCPUs.", "r²SCAN+SOC single point with band energies, 9 runs (16 atoms, 120 k-points): from 74 s (bands at 8 k-points) to 4.5 min (bands at 38 k-points) on 16 vCPUs, summing to 17 min.", "Gaussian-process model of a hybrid's correction to the bands, 4 runs: 2 s each on 4 vCPUs, summing to 8 s.", "HSE06+SOC single point with band energies, 7 runs (16 atoms, 8 k-points, bands at 6 k-points, light settings): 3.7 to 5.3 min each on 32 vCPUs (AMD EPYC), summing to 31 min.", "BoltzTraP2, band interpolation and Boltzmann transport (16 atoms, 16 bands, 128 irreducible k-points): 7 s on 4 vCPUs (Intel Xeon).", "BoltzTraP2, band interpolation and search for valleys (16 atoms, 16 bands, 128 irreducible k-points): 5 s on 4 vCPUs (Intel Xeon).", "Together these used 21 vCPU-hours and 4 s of an H100."]}}